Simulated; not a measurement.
{"title": "HF turning OH into H₂O, with NH₃ as the proton's relay, on hydroxylated α-Al₂O₃(1-102), with 4.1 terminal OH and 4.1 bridging OH per nm²", "sort": "an anion's removal by an acid", "process": "chemical etching, by neutral molecules or atoms in a vacuum, with no ions, light or solvent", "equation": "*Al + *OH + HF(g) + NH₃(g) → *Al–F + H₂O(g) + NH₃(g)", "notation": "A star marks an atom that is bound to the rest of the solid, a dot a dangling bond, and (g) one molecule or atom in the gas.", "surface": "hydroxylated α-Al₂O₃(1-102), with 4.1 terminal OH and 4.1 bridging OH per nm².", "molecules": ["HF, hydrogen fluoride", "NH₃, ammonia"], "series": [{"series": "A molecule parts over two of the surface's atoms (the etchant: HF; the surface: hydroxylated α-Al₂O₃(1-102), with 4.1 terminal OH and 4.1 bridging OH per nm²; the atoms to which its halves are drawn: Al and OH)", "what_changes": "the proton's relay", "here": "NH₃"}, {"series": "A molecule parts over two of the surface's atoms (the etchant: HF; the proton's relay: NH₃; the atoms to which its halves are drawn: a cation and OH)", "what_changes": "the surface and its site", "here": "hydroxylated α-Al₂O₃(1-102), with 4.1 terminal OH and 4.1 bridging OH per nm²; Al and OH"}], "method": {"slab": "The slab was cut from the bulk crystal, with 3 layers of five planes, of which the lowest is held. Water was split on it, at places that were sought with the learned potential PET-MAD and ranked in r²SCAN+rVV10. Its back has the same ending, which is held too. For this record DFT relaxed all but the 65 held atoms of the slab's 180 (Al₆₀H₂₀O₁₀₀), in a periodic cell of 10.80 by 11.29 Å at 87° (1.22 nm²) that is 27.5 Å high. The cell's sides and the held atoms' places were set beforehand, with our DFT code, another plane-wave PAW code.", "dft": "Plane-wave PAW DFT in VASP 6.6.1, with a cutoff of 500 eV, the Γ point alone, Gaussian smearing of 0.01 eV and a dipole correction. Each gas is one molecule in a box, at the same cutoff. The PAW datasets are VASP's Al, F_GW_new, H_GW, N_GW_new and O_GW_new, whose projectors are applied in real space on slabs. Structures were converged on r²SCAN+rVV10's own forces, to 0.03 eV/Å unless a doubt says otherwise, by our optimiser, in which a learned potential only chooses the next point. Each energy is then a single point from a fresh start, with its total moment held at a whole number. Where a closed shell on a slab had orbitals that polarise easily, or a narrow gap, a start with opposed moments was tried too, and a triplet if that won, if the gap was narrow or, in r²SCAN+rVV10, if one atom had filled and empty levels close together. A molecule with a small gap was tried at other total moments. Other methods began from r²SCAN+rVV10's moments, and on a slab kept an open shell's total. The lowest state is given, and that search can miss a lower one. The values in HSE06-D3(BJ), rev-vdW-DF2 and RPBE are such single points on r²SCAN+rVV10's structures, and not those methods' own minima or saddles. RPBE has no dispersion term, so can put a state that dispersion binds, as it does a large adsorbed molecule, far too high. Short launches in RPBE start each run, seed its spins, and print the charges of r²SCAN+rVV10's orbitals, which they then hold still. Their energies and forces, of which VASP can warn, aren't used. HSE06's exact exchange is on VASP's coarser grid (PRECFOCK = Fast), which by an estimate puts about 1% of such cases off by 0.02 to 0.05 eV, or over 10% of a small value.", "search": "Paths were searched with the potential PET-MAD (PET-MAD-S 1.6, learned from r²SCAN without spin), with D3(BJ) added. From 9 choices of reacting atoms it relaxed 179 poses with the bonds half made, tried to climb from 27 of them to saddles, and drove the bonds from 16 other starts, and found 8 paths, repeats included. The choices were of these sorts: over two bonded atoms; over two atoms that aren't bonded. 6 of the lowest paths were then tried in DFT. The record gives one that runs downhill from the gas if there is one, and otherwise the lowest, preferring those without side reactions. Each saddle has a negative curvature in DFT, and was followed down on both sides. A lower path, or another reaction altogether, may exist. Any barrier between the gas and the path's start wasn't searched for in DFT. Beside those counts, a second search from 40 new starts, with another learned potential, offered DFT two further paths. The lowest product was also sought by a second search, from new starts.", "zero_point_terms": "They are harmonic, from the vibrations of 19 atoms at and around the reacting bonds, with all the others held. DFT's are from central differences of 0.03 Å, which soften the turning of an X–H, so that a free H₂'s or HF's reads up to about 200i cm⁻¹. "}, "known_errors": ["This sort of step hasn't been checked against measurements. Where 17 saddles from the same search were set against experiments, mostly for small molecules on silicon and metals, r²SCAN+rVV10's energy from the gas was off by 0.38 eV on average (70% of their mean size), and too low in 16. These checks, and any counts of repeated searches, are from calculations in our DFT code, another code. The quickest 26 of 28 steps that were searched afresh in both codes had the same sort of outcome, though in one a search found only a part of the path. Their r²SCAN+rVV10 barriers and other energies differed by a mean 0.018 eV (under 2%), and by at most 0.05 eV but for two reaction energies (0.13 and 0.28 eV), whose searches probably found different products. The other 2 weren't compared.", "In a random 44 steps with a whole barrier, a harder search from another seed moved that by a mean 0.04 eV (3%), and lowered no highest saddle by over 0.05 eV, but in two it found only a barrier 0.3 or 0.5 eV (5 or 48%) higher. Of eight with a partial or stray path, it lowered one by 1.05 eV (75% of those barriers' mean). Of 11 with no barrier, it gave a saddle in one. ", "Energies are electronic ones, extrapolated to no smearing, with no zero-point, thermal or entropy terms and no spin–orbit coupling. They hold for this slab and coverage, and the slab's size wasn't varied for this case."], "doubts": ["Some of these results are doubtful; see the notes after them."], "reacting_bonds": {"mechanism_searched": "The molecule's F goes to Al. Its H goes to OH, which leaves as H₂O. The proton goes by way of NH₃, which takes it and gives up one of its own.", "site_and_mechanism": "over two atoms that aren't bonded", "bonds_to_form": ["Al146–F181", "N183–H182", "O171–H184"], "bonds_to_break": ["F181–H182", "N183–H184"], "bonds_free_to_break_or_stay": ["O171–Al152"]}, "outcome": "One saddle was found on the path. The step's largest rise is from the path's start to the products apart.", "values": [{"quantity": "barrier, for a later part of the step", "definition": "The energy of the saddle less that of the path's start.", "eV": {"r²SCAN+rVV10": 0.49, "HSE06-D3(BJ)": 0.46, "rev-vdW-DF2": 0.5, "RPBE": 0.35}, "agreement": "The slab's 3 methods with dispersion span 0.04 eV, or 8% of r²SCAN+rVV10's value.", "zero_point_term_to_add_eV": {"r²SCAN+rVV10": -0.05}}, {"quantity": "saddle's energy from the gas, for a later part of the step", "definition": "The energy of the saddle less that of the reactants apart. It's negative where the saddle lies below the gas's level.", "eV": {"r²SCAN+rVV10": -2.61, "HSE06-D3(BJ)": -2.41, "rev-vdW-DF2": -2.29, "RPBE": -1.42}, "agreement": "The slab's 3 methods with dispersion agree on the sign, and span 0.32 eV, or 12% of r²SCAN+rVV10's value. RPBE, without dispersion, has the same sign as r²SCAN+rVV10.", "zero_point_term_to_add_eV": {"r²SCAN+rVV10": 0.21}}, {"quantity": "reverse barrier, for a part of the step", "definition": "The energy of the saddle less that of the path's end.", "eV": {"r²SCAN+rVV10": 0.42, "HSE06-D3(BJ)": 0.45, "rev-vdW-DF2": 0.46, "RPBE": 0.48}, "agreement": "The slab's 3 methods with dispersion span 0.04 eV, or 10% of r²SCAN+rVV10's value.", "zero_point_term_to_add_eV": {"r²SCAN+rVV10": 0.0}}, {"quantity": "largest rise", "definition": "Each method's own largest rise from one state to a later one, between the reactants and the products, among the states that it calculated. In r²SCAN+rVV10 it's from the path's start to the products apart. In r²SCAN+rVV10 its surface after the step lies 0.29 eV above the lowest product found, so a better way to the gas may need up to that much less.", "eV": {"r²SCAN+rVV10": 2.82, "HSE06-D3(BJ)": 2.65, "rev-vdW-DF2": 2.58, "RPBE": 1.6}, "agreement": "The slab's 3 methods with dispersion span 0.24 eV, or 9% of r²SCAN+rVV10's value.", "zero_point_term_to_add_eV": {"r²SCAN+rVV10": -0.24}}, {"quantity": "adsorption energy", "definition": "The energy of the adsorbed complex less that of the reactants apart. It's negative where the gas binds, before it reacts. Only places near the reacting sites were searched.", "eV": {"r²SCAN+rVV10": -2.6, "HSE06-D3(BJ)": -2.52, "rev-vdW-DF2": -2.34, "RPBE": -1.44}, "agreement": "The slab's 3 methods with dispersion agree on the sign, and span 0.26 eV, or 10% of r²SCAN+rVV10's value. RPBE, without dispersion, has the same sign as r²SCAN+rVV10.", "zero_point_term_to_add_eV": {"r²SCAN+rVV10": 0.23}}, {"quantity": "reaction energy", "definition": "The energy of the products apart less that of the reactants apart. It's negative where the step releases energy. The surface after was relaxed from this path's end, and may not be in its lowest form.", "eV": {"r²SCAN+rVV10": -0.28, "HSE06-D3(BJ)": -0.22, "rev-vdW-DF2": -0.21, "RPBE": -0.3}, "agreement": "The slab's 3 methods with dispersion agree on the sign, and span 0.07 eV, or 25% of r²SCAN+rVV10's value. RPBE, without dispersion, has the same sign as r²SCAN+rVV10.", "zero_point_term_to_add_eV": {"r²SCAN+rVV10": 0.02}}, {"quantity": "reaction energy to the lowest product found", "definition": "The same equation's energy, to the lowest product of a separate search over sites and conformers, which a learned potential proposed and DFT relaxed. No path to that product was calculated. This case's series take this value. Its route or site: over two bonded atoms. In it Al151 is bonded to F181, O156, O162, O136, O144 and O125; F181 is bonded to Al151.", "eV": {"r²SCAN+rVV10": -0.56, "HSE06-D3(BJ)": -0.52, "rev-vdW-DF2": -0.51, "RPBE": -0.61}, "agreement": "The slab's 3 methods with dispersion agree on the sign, and span 0.05 eV, or 9% of r²SCAN+rVV10's value. RPBE, without dispersion, has the same sign as r²SCAN+rVV10."}, {"quantity": "reaction energy before anything leaves", "definition": "The energy of the path's end less that of the reactants apart.", "eV": {"r²SCAN+rVV10": -3.03, "HSE06-D3(BJ)": -2.86, "rev-vdW-DF2": -2.75, "RPBE": -1.9}, "agreement": "The slab's 3 methods with dispersion agree on the sign, and span 0.28 eV, or 9% of r²SCAN+rVV10's value. RPBE, without dispersion, has the same sign as r²SCAN+rVV10.", "zero_point_term_to_add_eV": {"r²SCAN+rVV10": 0.21}}, {"quantity": "desorption energy of what leaves", "definition": "The energy of the products apart less that of the path's end. It includes the surface's relaxation afterwards, and no barrier to it was searched for. In r²SCAN+rVV10 its surface after the step lies 0.29 eV above the lowest product found, so a better way to the gas may need up to that much less.", "eV": {"r²SCAN+rVV10": 2.76, "HSE06-D3(BJ)": 2.64, "rev-vdW-DF2": 2.54, "RPBE": 1.6}, "agreement": "The slab's 3 methods with dispersion agree on the sign, and span 0.22 eV, or 8% of r²SCAN+rVV10's value. RPBE, without dispersion, has the same sign as r²SCAN+rVV10.", "zero_point_term_to_add_eV": {"r²SCAN+rVV10": -0.19}}], "notes": ["No rate is given, since the barrier or the vibrations that were calculated don't support one."], "states": {"about": "All of these are r²SCAN+rVV10's, unless a key names another method. An atom's number is its place in the cell, and a bonded neighbour is any atom within about 1.3 times the sum of the covalent radii, which at a saddle can be a mere contact. Energies count from the surface before the step, with any arriving gas far away. An imaginary wavenumber is from DFT's curvature along a direction that the optimiser's model gave, so its size is roughly a lower limit. Stiff vibrations are the harmonic ones above 1300 cm⁻¹, of the atoms around the reacting bonds alone. A slab's gap and edges are those of the whole thin slab at its k-points, surface states and underside included, so they aren't the material's own. Where a molecule has no bound empty level, its LUMO is a state of its box. The dipole is the whole cell's, and is positive where its positive end is on top. Bader's charges are from VASP's smooth valence density, in basins that critic2 found, and in tests lay up to 0.23 e from those of our DFT code (about 6% of Si's, and 10% of H's). ", "in_order": [{"state": "the surface before the step", "is": "a minimum", "lengths_Å": {"O171–Al152": 1.79}, "stiff_vibrations_per_cm": [3855], "bonded_neighbours_Å": {"Al146": "O156 1.77, O138 1.83, O116 1.85, O161 1.93, O143 1.93", "Al152": "O171 1.79, O159 1.86, O164 1.90, O143 1.96, O137 1.98, O123 2.12", "O171": "H176 0.96, Al152 1.79"}, "bader_charges_e": {"Al146": 2.49, "Al152": 2.52, "O171": -1.42}, "gap_eV": {"r²SCAN+rVV10": 5.19, "HSE06-D3(BJ)": 6.15}, "band_edges_from_the_vacuum_eV": {"r²SCAN+rVV10": {"highest_filled": -6.53, "lowest_empty": -1.34}, "HSE06-D3(BJ)": {"highest_filled": -7.38, "lowest_empty": -1.23}}, "dipole_e_Å": 0.0}, {"state": "the first arriving gas", "is": "a molecule of HF", "lengths_Å": {"F181–H182": 0.92}, "stiff_vibrations_per_cm": [4055], "bonded_neighbours_Å": {"F181": "H182 0.92", "H182": "F181 0.92"}, "bader_charges_e": {"F181": -0.77, "H182": 0.77}, "homo_lumo_gap_eV": {"r²SCAN+rVV10": 9.72, "HSE06-D3(BJ)": 10.73}}, {"state": "the second arriving gas", "is": "a molecule of NH₃", "lengths_Å": {"N183–H184": 1.01}, "stiff_vibrations_per_cm": [1663, 1665, 3449, 3570, 3574], "bonded_neighbours_Å": {"N183": "H185 1.01, H184 1.01, H186 1.01", "H184": "N183 1.01"}, "bader_charges_e": {"N183": -1.23, "H184": 0.41}, "homo_lumo_gap_eV": {"r²SCAN+rVV10": 6.21, "HSE06-D3(BJ)": 6.75}}, {"state": "the adsorbed complex", "is": "a minimum off the path, the lowest that was found with the gas whole, which may lie at another site", "energy_eV": -2.6, "lengths_Å": {"N183–H182": 2.79, "F181–H182": 0.99, "N183–H184": 1.02, "N183–Al147": 1.97, "H182–O173": 1.48}, "stiff_vibrations_per_cm": [1374, 1609, 1661, 2764, 3217, 3426, 3528, 3834], "bonded_neighbours_Å": {"Al147": "O157 1.79, O137 1.88, O163 1.97, O144 2.01, O119 2.01, N183 1.97", "O173": "H178 0.96, Al151 1.83", "F181": "H182 0.99", "H182": "F181 0.99", "N183": "H186 1.02, H184 1.02, H185 1.03, Al147 1.97", "H184": "N183 1.02"}, "bader_charges_e": {"Al147": 2.5, "O173": -1.41, "F181": -0.83, "H182": 0.76, "N183": -1.46, "H184": 0.52, "sum over the atoms from the gas": -0.05}, "gap_eV": {"r²SCAN+rVV10": 5.16, "HSE06-D3(BJ)": 6.13}, "dipole_e_Å": -0.05, "other_bonds_since_the_reactants": "Al147–N183 formed"}, {"state": "the path's start", "is": "a minimum", "energy_eV": -3.1, "lengths_Å": {"Al146–F181": 1.73, "N183–H182": 1.01, "O171–H184": 1.57, "F181–H182": 2.3, "N183–H184": 1.08, "O171–Al152": 1.82}, "bonded_neighbours_Å": {"Al146": "F181 1.73, O156 1.78, O138 1.89, O161 1.97, O116 2.06, O143 2.06", "Al152": "O171 1.82, O159 1.86, O143 1.91, O164 1.92, O137 1.95, O123 2.06", "O171": "H176 0.96, Al152 1.82", "F181": "Al146 1.73", "H182": "N183 1.01", "N183": "H182 1.01, H186 1.02, H185 1.08, H184 1.08", "H184": "N183 1.08"}, "bader_charges_e": {"Al146": 2.52, "Al152": 2.52, "O171": -1.41, "F181": -0.86, "H182": 0.5, "N183": -1.35, "H184": 0.59, "sum over the atoms from the gas": -0.06}, "gap_eV": {"r²SCAN+rVV10": 4.93, "HSE06-D3(BJ)": 5.8}, "dipole_e_Å": 0.36}, {"state": "the saddle", "is": "a saddle", "energy_eV": -2.61, "lengths_Å": {"Al146–F181": 1.74, "N183–H182": 1.01, "O171–H184": 1.0, "F181–H182": 3.17, "N183–H184": 2.15, "O171–Al152": 1.93}, "angles_deg": {"H182–F181–Al146": 156, "F181–H182–N183": 69, "H184–N183–H182": 118, "N183–H184–O171": 127, "Al152–O171–H184": 113}, "imaginary_wavenumber_per_cm": 361, "stiff_vibrations_per_cm": [1561, 1651, 1681, 3267, 3341, 3492, 3554, 3761], "bonded_neighbours_Å": {"Al146": "F181 1.74, O156 1.78, O138 1.88, O161 1.98, O143 2.06, O116 2.06", "Al152": "O159 1.85, O143 1.88, O164 1.89, O171 1.93, O137 1.94, O123 1.96", "O171": "H176 0.97, H184 1.00, Al152 1.93", "F181": "Al146 1.74", "H182": "N183 1.01", "N183": "H182 1.01, H186 1.02, H185 1.02", "H184": "O171 1.00"}, "bader_charges_e": {"Al146": 2.52, "Al152": 2.52, "O171": -1.38, "F181": -0.86, "H182": 0.4, "N183": -1.29, "H184": 0.71}, "gap_eV": {"r²SCAN+rVV10": 5.06, "HSE06-D3(BJ)": 6.01}, "dipole_e_Å": 0.11}, {"state": "the path's end", "is": "a minimum", "energy_eV": -3.03, "lengths_Å": {"Al146–F181": 1.75, "N183–H182": 1.03, "O171–H184": 0.98, "F181–H182": 5.62, "N183–H184": 3.28, "O171–Al152": 1.87}, "stiff_vibrations_per_cm": [1516, 1644, 1673, 2183, 3303, 3438, 3485, 3553], "bonded_neighbours_Å": {"Al146": "F181 1.75, O156 1.79, O138 1.88, O161 1.98, O143 2.05, O116 2.08", "Al152": "O159 1.86, O171 1.87, O143 1.89, O164 1.89, O137 1.95, O123 1.99", "O171": "H184 0.98, H176 1.06, Al152 1.87", "F181": "Al146 1.75", "H182": "N183 1.03", "N183": "H185 1.02, H186 1.02, H182 1.03", "H184": "O171 0.98"}, "bader_charges_e": {"Al146": 2.52, "Al152": 2.52, "O171": -1.45, "F181": -0.86, "H182": 0.5, "N183": -1.3, "H184": 0.7}, "gap_eV": {"r²SCAN+rVV10": 4.98, "HSE06-D3(BJ)": 5.87}, "dipole_e_Å": 0.33}, {"state": "the surface after the step", "is": "a minimum", "lengths_Å": {"Al146–F181": 1.71}, "bonded_neighbours_Å": {"Al146": "F181 1.71, O156 1.78, O138 1.87, O161 1.99, O116 2.10, O143 2.10", "Al152": "O159 1.83, O143 1.84, O123 1.84, O164 1.85, O137 1.92", "F181": "Al146 1.71"}, "bader_charges_e": {"Al146": 2.52, "Al152": 2.5, "F181": -0.87}, "gap_eV": {"r²SCAN+rVV10": 5.02, "HSE06-D3(BJ)": 6.04}, "band_edges_from_the_vacuum_eV": {"r²SCAN+rVV10": {"highest_filled": -6.79, "lowest_empty": -1.76}, "HSE06-D3(BJ)": {"highest_filled": -7.63, "lowest_empty": -1.59}}, "dipole_e_Å": -0.26}, {"state": "the first leaving gas", "is": "a molecule of H₂O", "lengths_Å": {"O171–H184": 0.96}, "stiff_vibrations_per_cm": [1636, 3783, 3887], "bonded_neighbours_Å": {"O171": "H184 0.96, H176 0.96", "H184": "O171 0.96"}, "bader_charges_e": {"O171": -1.24, "H184": 0.63}, "homo_lumo_gap_eV": {"r²SCAN+rVV10": 7.19, "HSE06-D3(BJ)": 7.96}}, {"state": "the second leaving gas", "is": "a molecule of NH₃", "lengths_Å": {"N183–H182": 1.01}, "stiff_vibrations_per_cm": [1661, 1662, 3443, 3564, 3565], "bonded_neighbours_Å": {"H182": "N183 1.01", "N183": "H186 1.01, H185 1.01, H182 1.01"}, "bader_charges_e": {"H182": 0.39, "N183": -1.2}, "homo_lumo_gap_eV": {"r²SCAN+rVV10": 6.21, "HSE06-D3(BJ)": 6.76}}]}, "structures": {"about": "Positions in Å of the reacting groups and the atoms that hold them, with the vacuum along +z. The minima and saddles are r²SCAN+rVV10's. The slab is periodic in its plane, so two bonded atoms may be printed a cell apart.", "the path's start": "O116 7.22 9.91 15.06; O123 9.38 5.88 15.02; O137 7.12 6.31 16.14; O138 9.56 10.81 16.13; O143 8.81 8.29 16.21; Al146 8.03 10.05 16.94; Al152 8.90 6.52 16.91; O156 7.01 11.50 17.11; O159 8.82 4.67 17.10; O161 6.55 8.79 17.22; O164 10.80 6.55 17.20; O171 8.31 6.96 18.58; H176 8.07 6.15 19.05; F181 8.61 9.89 18.56; H182 10.07 9.09 20.15; N183 10.35 8.33 19.55; H184 9.48 7.75 19.28; H185 10.71 8.74 18.62; H186 11.06 7.75 19.99", "the saddle": "O116 7.21 9.91 15.06; O123 9.39 5.88 15.02; O137 7.13 6.32 16.17; O138 9.55 10.81 16.13; O143 8.80 8.28 16.18; Al146 8.05 10.04 16.94; Al152 8.94 6.52 16.82; O156 7.03 11.49 17.13; O159 8.82 4.70 17.11; O161 6.52 8.81 17.20; O164 10.80 6.54 17.18; O171 8.42 7.05 18.59; H176 8.67 6.41 19.27; F181 8.63 9.69 18.54; H182 10.74 8.78 20.71; N183 10.70 8.11 19.95; H184 8.84 7.90 18.88; H185 10.89 8.63 19.09; H186 11.46 7.46 20.08", "the path's end": "O116 7.21 9.91 15.05; O123 9.38 5.88 15.02; O137 7.12 6.32 16.15; O138 9.55 10.81 16.13; O143 8.80 8.29 16.18; Al146 8.05 10.03 16.95; Al152 8.93 6.53 16.85; O156 7.03 11.49 17.13; O159 8.82 4.69 17.11; O161 6.52 8.80 17.18; O164 10.79 6.54 17.19; O171 8.33 7.02 18.55; H176 8.03 6.25 19.22; F181 8.60 9.65 18.56; H182 7.08 4.29 19.33; N183 7.61 4.94 19.91; H184 8.58 7.90 18.89; H185 7.12 5.02 20.80; H186 8.49 4.46 20.10"}, "notes_on_the_results": {"doubts": ["At the path's start F181–H182 parted already. No saddle was located for that, and one may lie higher.", "One of the potential's lowest adsorbed complexes reacted as DFT relaxed it, by this step or another, so there may be a way with no barrier."]}, "run_times": ["search for the step's paths with the learned potential PET-MAD and D3(BJ) (186 atoms): 6,127 s on 16 vCPUs (Intel Xeon).", "starts for a second search with the learned potential PET-MAD and D3(BJ) (186 atoms): 669 s on 8 vCPUs (AMD EPYC).", "searches for saddles and their ends with a learned potential, and not DFT (186 atoms): 198 s on one shared H100.", "single points on a second search's paths with the learned potential PET-MAD and D3(BJ) (186 atoms): 341 s on 4 vCPUs (AMD EPYC).", "r²SCAN+rVV10 relaxation in VASP, with the learned potential PET-MAD choosing the steps, 11 runs (179 to 186 atoms): 440 to 2,391 s each on 32 vCPUs (AMD EPYC, Intel Xeon).", "r²SCAN+rVV10 single point in VASP, after a rough start in RPBE, 14 runs (179 to 186 atoms): 256 to 550 s each on 32 vCPUs (AMD EPYC, Intel Xeon).", "r²SCAN+rVV10 relaxation of a molecule in VASP, with the learned potential PET-MAD choosing the steps, 5 runs (2 to 4 atoms): 81 to 123 s each on 8 vCPUs (AMD EPYC, Intel Xeon).", "r²SCAN+rVV10 single point of a molecule in VASP, after a rough start in RPBE, 5 runs (2 to 4 atoms): 86 to 102 s each on 8 vCPUs (AMD EPYC).", "r²SCAN+rVV10 search for saddles and their ends in VASP, with the learned potential PET-MAD choosing the steps (186 atoms): 10,887 s on 32 vCPUs (AMD EPYC).", "search for the lowest product with the learned potential PET-MAD and D3(BJ), 2 runs (182 to 186 atoms): 451 to 596 s each on 16 vCPUs (AMD EPYC, Intel Xeon).", "first guesses at the step's saddles with the learned potential PET-MAD and D3(BJ) (182 atoms): 562 s on 16 vCPUs (AMD EPYC).", "relaxations with a learned potential, and not DFT (179 atoms): 33 s on one shared H100.", "checks of the proposed structures with the learned potential PET-MAD and D3(BJ) (182 atoms): 50 s on 8 vCPUs (Intel Xeon).", "relaxations with the learned potential PET-MAD and D3(BJ) (179 atoms): 52 s on 8 vCPUs (Intel Xeon).", "rev-vdW-DF2 single point in VASP, after a rough start in RPBE, 7 runs (179 to 186 atoms): 262 to 700 s each on 16 vCPUs (AMD EPYC, Intel Xeon).", "RPBE single point in VASP, after a rough start in RPBE, 7 runs (179 to 186 atoms): 183 to 376 s each on 16 vCPUs (AMD EPYC, Intel Xeon).", "HSE06-D3(BJ) single point in VASP, after a rough start in RPBE, 7 runs (179 to 186 atoms): 509 to 1,076 s each on 32 vCPUs (AMD EPYC, Intel Xeon).", "rev-vdW-DF2 single point of a molecule in VASP, after a rough start in RPBE, 4 runs (2 to 4 atoms): 27 to 34 s each on 8 vCPUs (AMD EPYC).", "RPBE single point of a molecule in VASP, after a rough start in RPBE, 4 runs (2 to 4 atoms): 16 to 21 s each on 8 vCPUs (AMD EPYC).", "HSE06-D3(BJ) single point of a molecule in VASP, after a rough start in RPBE, 4 runs (2 to 4 atoms): 26 to 30 s each on 8 vCPUs (AMD EPYC).", "r²SCAN+rVV10 force constants by finite differences in VASP, 6 runs (179 to 186 atoms): 10,983 to 18,996 s each on 32 vCPUs (AMD EPYC, Intel Xeon).", "r²SCAN+rVV10 force constants by finite differences in VASP, 4 runs (2 to 4 atoms): 263 to 481 s each on 8 vCPUs (AMD EPYC)."]}